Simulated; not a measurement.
{"formula": "Hf6Ni16Si7", "space_group": "Fm-3m", "property": "shifts of the vibrations at Γ with pressure", "method": {"name": "harmonic modes at Γ, from force constants by perturbation theory in r²SCAN, in cells with 2% less and more volume, with the shape and atoms relaxed", "program": "The DFT code, with our own scripts for the modes and their slopes", "known_error": "In our only test on a metal, Sb, the slope was nearly twice the measured one, while in 14 insulators without moments, half of 62 measured slopes, all under 10 cm⁻¹ per GPa, were met within 0.4."}, "notes": ["A Grüneisen parameter is −d ln ν/d ln V, and a slope is that times the frequency over the bulk modulus, both at zero pressure and 0 K.", "In our tests, two codes' Grüneisen parameters differed by up to 0.15 for lines above 170 cm⁻¹, and mostly by up to 0.4 for those from 90 to 150, and none under 90 was compared. For a line near 90 cm⁻¹ that pressure softens fast, they were −5.9 and −4.4.", "In our tests on 20 non-magnetic metals in r²SCAN, 1.5 times the k-points along each axis changed the highest line's Grüneisen parameter by 3% or less in 18, and by 10 and 14% in the other two.", "The k-points can move a metal's low modes far: in our tests a denser mesh raised one by half in one metal, and made a large imaginary one real in another.", "The values leave out spin–orbit coupling."], "caution": "Some of these results are doubtful; see the notes after them.", "structure": {"cell": {"a": 11.322}, "sites": [["Hf", "24e", 0.294, 0, 0], ["Ni", "32f", 0.1182, 0.1182, 0.1182], ["Ni", "32f", 0.3313, 0.3313, 0.3313], ["Si", "4a", 0, 0, 0], ["Si", "24d", 0, 0.25, 0.25]], "relaxed_in": "r²SCAN", "starting_structure": "a calculated one from the Materials Project"}, "values": {"highest_mode_slope_cm-1_per_GPa": 3.8, "highest_mode_gruneisen_parameter": 1.94, "least_gruneisen_parameter_of_modes_from_50_cm-1": 1.5, "modes": [{"frequency_cm-1": 89, "symmetry": "Eg", "allowed_in": "Raman", "gruneisen_parameter": 1.5, "slope_cm-1_per_GPa": 0.6, "kinetic_energy_and_motion": "Hf 92%"}, {"frequency_cm-1": 113, "symmetry": "T2u", "allowed_in": "neither Raman nor infrared", "gruneisen_parameter": 2.0, "slope_cm-1_per_GPa": 1.1, "kinetic_energy_and_motion": "Hf 90%"}, {"frequency_cm-1": 120, "symmetry": "T1g", "allowed_in": "neither Raman nor infrared", "gruneisen_parameter": 1.8, "slope_cm-1_per_GPa": 1.0, "kinetic_energy_and_motion": "Hf 90%"}, {"frequency_cm-1": 121, "symmetry": "T1u", "allowed_in": "infrared", "gruneisen_parameter": 1.9, "slope_cm-1_per_GPa": 1.1, "kinetic_energy_and_motion": "Hf 84%"}, {"frequency_cm-1": 136, "symmetry": "T2g", "allowed_in": "Raman", "gruneisen_parameter": 1.5, "slope_cm-1_per_GPa": 1.0, "kinetic_energy_and_motion": "Hf 76%, Ni 24%"}, {"frequency_cm-1": 141, "symmetry": "A1g", "allowed_in": "Raman", "gruneisen_parameter": 2.1, "slope_cm-1_per_GPa": 1.4, "kinetic_energy_and_motion": "Hf 100%"}, {"frequency_cm-1": 146, "symmetry": "T1u", "allowed_in": "infrared", "gruneisen_parameter": 1.9, "slope_cm-1_per_GPa": 1.3, "kinetic_energy_and_motion": "Hf 53%, Ni 39%"}, {"frequency_cm-1": 157, "symmetry": "Eu", "allowed_in": "neither Raman nor infrared", "gruneisen_parameter": 2.1, "slope_cm-1_per_GPa": 1.5, "kinetic_energy_and_motion": "Ni 97%"}, {"frequency_cm-1": 160, "symmetry": "T1g", "allowed_in": "neither Raman nor infrared", "gruneisen_parameter": 2.1, "slope_cm-1_per_GPa": 1.5, "kinetic_energy_and_motion": "Ni 92%"}, {"frequency_cm-1": 169, "symmetry": "T2u", "allowed_in": "neither Raman nor infrared", "gruneisen_parameter": 1.8, "slope_cm-1_per_GPa": 1.4, "kinetic_energy_and_motion": "Ni 87%"}, {"frequency_cm-1": 174, "symmetry": "Eu", "allowed_in": "neither Raman nor infrared", "gruneisen_parameter": 1.73, "slope_cm-1_per_GPa": 1.4, "kinetic_energy_and_motion": "Ni 79%, Si 21%"}, {"frequency_cm-1": 178, "symmetry": "T2g", "allowed_in": "Raman", "gruneisen_parameter": 2.1, "slope_cm-1_per_GPa": 1.8, "kinetic_energy_and_motion": "Ni 85%"}, {"frequency_cm-1": 185, "symmetry": "T1u", "allowed_in": "infrared", "gruneisen_parameter": 1.64, "slope_cm-1_per_GPa": 1.4, "kinetic_energy_and_motion": "Ni 80%, Si 16%"}, {"frequency_cm-1": 193, "symmetry": "T2g", "allowed_in": "Raman", "gruneisen_parameter": 2.04, "slope_cm-1_per_GPa": 1.8, "kinetic_energy_and_motion": "Ni 91%"}, {"frequency_cm-1": 197, "symmetry": "Eg", "allowed_in": "Raman", "gruneisen_parameter": 2.22, "slope_cm-1_per_GPa": 2.0, "kinetic_energy_and_motion": "Ni 92%"}, {"frequency_cm-1": 197, "symmetry": "T1u", "allowed_in": "infrared", "gruneisen_parameter": 1.92, "slope_cm-1_per_GPa": 1.8, "kinetic_energy_and_motion": "Ni 92%"}, {"frequency_cm-1": 203, "symmetry": "A2u", "allowed_in": "neither Raman nor infrared", "gruneisen_parameter": 1.91, "slope_cm-1_per_GPa": 1.8, "kinetic_energy_and_motion": "Ni 100%"}, {"frequency_cm-1": 208, "symmetry": "T2g", "allowed_in": "Raman", "gruneisen_parameter": 1.98, "slope_cm-1_per_GPa": 1.9, "kinetic_energy_and_motion": "Ni 100%"}, {"frequency_cm-1": 212, "symmetry": "T1u", "allowed_in": "infrared", "gruneisen_parameter": 1.74, "slope_cm-1_per_GPa": 1.7, "kinetic_energy_and_motion": "Ni 85%"}, {"frequency_cm-1": 232, "symmetry": "A1g", "allowed_in": "Raman", "gruneisen_parameter": 1.94, "slope_cm-1_per_GPa": 2.1, "kinetic_energy_and_motion": "Ni 100%"}, {"frequency_cm-1": 233, "symmetry": "T2u", "allowed_in": "neither Raman nor infrared", "gruneisen_parameter": 1.58, "slope_cm-1_per_GPa": 1.7, "kinetic_energy_and_motion": "Ni 84%, Si 16%"}, {"frequency_cm-1": 245, "symmetry": "T1g", "allowed_in": "neither Raman nor infrared", "gruneisen_parameter": 2.0, "slope_cm-1_per_GPa": 2.3, "kinetic_energy_and_motion": "Ni 98%"}, {"frequency_cm-1": 248, "symmetry": "A2u", "allowed_in": "neither Raman nor infrared", "gruneisen_parameter": 2.11, "slope_cm-1_per_GPa": 2.5, "kinetic_energy_and_motion": "Ni 100%"}, {"frequency_cm-1": 267, "symmetry": "T2g", "allowed_in": "Raman", "gruneisen_parameter": 2.13, "slope_cm-1_per_GPa": 2.7, "kinetic_energy_and_motion": "Ni 100%"}, {"frequency_cm-1": 268, "symmetry": "Eg", "allowed_in": "Raman", "gruneisen_parameter": 1.96, "slope_cm-1_per_GPa": 2.5, "kinetic_energy_and_motion": "Ni 100%"}, {"frequency_cm-1": 273, "symmetry": "A1g", "allowed_in": "Raman", "gruneisen_parameter": 2.0, "slope_cm-1_per_GPa": 2.5, "kinetic_energy_and_motion": "Ni 100%"}, {"frequency_cm-1": 292, "symmetry": "T2u", "allowed_in": "neither Raman nor infrared", "gruneisen_parameter": 1.98, "slope_cm-1_per_GPa": 2.7, "kinetic_energy_and_motion": "Si 91%; stretches Ni–Si"}, {"frequency_cm-1": 302, "symmetry": "T1u", "allowed_in": "infrared", "gruneisen_parameter": 1.84, "slope_cm-1_per_GPa": 2.6, "kinetic_energy_and_motion": "Si 91%; stretches Ni–Si"}, {"frequency_cm-1": 368, "symmetry": "T1u", "allowed_in": "infrared", "gruneisen_parameter": 1.74, "slope_cm-1_per_GPa": 3.0, "kinetic_energy_and_motion": "Si 91%; stretches Ni–Si"}, {"frequency_cm-1": 368, "symmetry": "T1u", "allowed_in": "infrared", "gruneisen_parameter": 1.95, "slope_cm-1_per_GPa": 3.4, "kinetic_energy_and_motion": "Si 80%, Ni 19%; stretches Ni–Si"}, {"frequency_cm-1": 373, "symmetry": "T2u", "allowed_in": "neither Raman nor infrared", "gruneisen_parameter": 1.84, "slope_cm-1_per_GPa": 3.2, "kinetic_energy_and_motion": "Si 79%, Ni 19%; stretches Ni–Si"}, {"frequency_cm-1": 407, "symmetry": "A2u", "allowed_in": "neither Raman nor infrared", "gruneisen_parameter": 1.8, "slope_cm-1_per_GPa": 3.4, "kinetic_energy_and_motion": "Si 99%; stretches Ni–Si"}, {"frequency_cm-1": 419, "symmetry": "Eu", "allowed_in": "neither Raman nor infrared", "gruneisen_parameter": 2.0, "slope_cm-1_per_GPa": 3.9, "kinetic_energy_and_motion": "Si 76%, Ni 24%; stretches Ni–Si"}, {"frequency_cm-1": 421, "symmetry": "T1u", "allowed_in": "infrared", "gruneisen_parameter": 1.94, "slope_cm-1_per_GPa": 3.8, "kinetic_energy_and_motion": "Si 80%, Ni 20%; stretches Ni–Si"}], "bulk_modulus_GPa": 214}, "ground_state": {"method": "r²SCAN", "program": "dft", "energy_above_hull_meV_per_atom": 0, "magnetic_order": "none"}, "notes_on_the_results": {"notes": ["If it's really a metal, free electrons largely hide the infrared lines.", "A separate calculation of its harmonic spectrum, by frozen waves, found no imaginary mode at its own wavevectors."]}, "run_times": {"this_property": ["r²SCAN relaxation in a fixed cell, 3 runs (29 atoms, 6×6×6 k-mesh): from 25 s (2 steps) to 29 s (4 steps) on 16 vCPUs (AMD EPYC), summing to 80 s.", "r²SCAN DFPT Γ-point phonons with their ground state, 3 runs (29 atoms, 6×6×6 k-mesh): 2.2 to 2.6 h each on 16 vCPUs (AMD EPYC), summing to 7.1 h.", "Together these used 113 vCPU-hours."]}}